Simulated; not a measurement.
{"formula": "CsTa(PO4)2", "space_group": "C2/m", "property": "Seebeck coefficient against doping and temperature", "of": {"carriers": "electrons"}, "method": {"name": "Boltzmann equation at a constant relaxation time, on r²SCAN's bands with spin–orbit coupling", "program": "The DFT code and BoltzTraP2 26.3.1", "known_error": "In our only tests with gaps over 1 eV in r²SCAN, on three oxides and TiCoSb, whose gaps reach 2.2 eV, it fell short of all 14 measured coefficients, typically by a third. Our checks add no k-points between the lines that a note describes, so a value can occasionally be off by several times what they show, above all where many bands cross near an edge, as in a supercell."}, "notes": ["Each mass is that of one parabolic band with as many electrons and the same conductivity or Seebeck coefficient.", "While one sign of carrier conducts, the coefficient depends on how the relaxation time changes with energy, and not on its length. The second set of values has scattering in proportion to the density of states, which in doped crystals missed measurements by more, nearly always falling short, and sometimes had the wrong sign.", "The highest power factor is sought among the dopings of 10¹⁷ to 10²¹ per cm³ that give the coefficient the carriers' own sign, and leave the Fermi level within 0.5 eV of the gap.", "Doping only moves the Fermi level in the static crystal's bands, which is crude at 10²¹ per cm³. Phonon drag and polarons are left out, and whether the crystal can be so doped or so heated isn't calculated.", "The remaining notes are on the crystal's structure and ground state.", "In a wide-gap oxide of Ti, V, Nb, Ta, Mo or W, the gap in r²SCAN is typically 0 to 15% below the measured edge of absorption, by our tests."], "caution": "Some of these results are doubtful; see the notes after them.", "values": {"net_doping_per_cm3": [1e+18, 1e+19, 1e+20, 1e+21], "seebeck_coefficient_microvolt_per_K": {"300 K": [-583, -385, -192, -70], "600 K": [-673, -475, -280, -115], "900 K": [-727, -529, -333, -150]}, "seebeck_coefficient_with_scattering_by_density_of_states_microvolt_per_K": {"300 K": [-547, -350, -161, -8], "600 K": [-621, -422, -226, -55], "900 K": [-669, -471, -274, -91]}, "seebeck_coefficient_by_axis_microvolt_per_K": {"best conducting": {"300 K": [-589, -392, -200, -86], "600 K": [-688, -490, -295, -126], "900 K": [-738, -540, -343, -155]}, "second": {"300 K": [-575, -377, -182, -20], "600 K": [-643, -445, -248, -78], "900 K": [-700, -502, -305, -133]}, "third": {"300 K": [-507, -309, -115, -16], "600 K": [-587, -389, -194, -34], "900 K": [-641, -443, -246, -67]}}, "conductivity_over_relaxation_time_1e18_per_ohm_m_s": {"300 K": [0.017, 0.17, 1.6, 12], "600 K": [0.014, 0.14, 1.3, 11], "900 K": [0.011, 0.11, 1.1, 9.2]}, "conductivity_over_relaxation_time_by_axis_1e18_per_ohm_m_s": {"best conducting": {"300 K": [0.033, 0.32, 3.2, 27], "600 K": [0.029, 0.29, 2.8, 25], "900 K": [0.025, 0.25, 2.4, 22]}, "second": {"300 K": [0.018, 0.18, 1.7, 8.6], "600 K": [0.013, 0.12, 1.2, 7.1], "900 K": [0.0088, 0.087, 0.84, 6.0]}, "third": {"300 K": [0.00085, 0.0082, 0.06, 0.13], "600 K": [0.00036, 0.0035, 0.03, 0.11], "900 K": [0.00019, 0.0019, 0.017, 0.088]}}, "fermi_level_above_the_conduction_band_bottom_eV": {"300 K": [-0.11, -0.05, 0.02, 0.15], "600 K": [-0.29, -0.17, -0.04, 0.12], "900 K": [-0.48, -0.31, -0.12, 0.09]}, "conductivity_mass_in_electron_masses": {"300 K": [1.6, 1.6, 1.7, 2.3], "600 K": [2.0, 2.0, 2.1, 2.6], "900 K": [2.5, 2.5, 2.6, 3.0]}, "seebeck_mass_in_electron_masses": {"300 K": [2.0, 2.0, 1.9, 2.4], "600 K": [2.0, 2.0, 2.0, 2.1], "900 K": [2.0, 2.0, 2.0, 2.0]}, "highest_power_factor_over_relaxation_time_1e10_W_per_m_K2_s": {"300 K": 6.3, "600 K": 15, "900 K": 21}, "doping_at_that_power_factor_per_cm3": {"300 K": 1e+20, "600 K": 6e+20, "900 K": 7e+20}, "seebeck_coefficient_at_that_power_factor_microvolt_per_K": {"300 K": -162, "600 K": -148, "900 K": -172}, "gap_of_these_bands_eV": 3.9}, "structure": {"cell": {"a": 8.737, "b": 5.246, "c": 8.879, "beta": 93.39}, "sites": [["Cs", "2a", 0, 0, 0], ["Ta", "2c", 0, 0, 0.5], ["P", "4i", 0.3563, 0, 0.6922], ["O", "4i", 0.2113, 0, 0.5813], ["O", "4i", 0.322, 0, 0.8531], ["O", "8j", 0.0486, 0.2636, 0.3521]], "relaxed_in": "r²SCAN", "starting_structure": "a calculated one from the Materials Project"}, "ground_state": {"method": "r²SCAN", "program": "dft", "energy_above_hull_meV_per_atom": 0, "magnetic_order": "none"}, "notes_on_the_results": {"notes": ["The bands have a gap of 3.90 eV, against a gap of 3.98 eV without spin–orbit coupling.", "Within 0.3 eV of their bottom, the conduction bands have minima at Γ (one valley), at the zone-boundary point k = (1, 0, 0) (one valley, 0.15 eV higher) and at Γ (one valley, 0.30 eV higher). Here k is in the reciprocal axes of the conventional cell. Valleys with a barrier of under 15 meV between them count as one. Where two bands cross, the interpolation can make the crossing look like a valley.", "The sums count the calculated bands' states within 1.2 eV of the band edges, with BoltzTraP2's limit on the Fermi function's argument (fd._FD_XMAX) set to 60. For the second set, our script finds the mean squared velocity at each energy in bins of 0.005 meV, on up to eight randomly shifted k-meshes.", "BoltzTraP2 interpolated the bands from 387 k-points that symmetry leaves distinct, and misses further points near the edges by about 1 meV. The crystal's lattice planes lie up to 8.9 Å apart, so each k-point near a band edge was put on a line of 12 across the zone, at right angles to those planes. As a check, the sums were repeated with lines of half as many, and with a Fourier series that is smoother from one line to the next, each time with other random shifts. That changes the given tables of Seebeck coefficients and conductivities by 1% or less, with a coefficient's size taken as at least 86 μV/K and at most 500.", "The values without an axis are for grains of all orientations side by side. In so low a symmetry the axes are the conductivity's principal ones, which are found anew at each doping and temperature. It can conduct under 5% as well along the third as it does at best, so the coefficient there is of little use."]}, "run_times": {"this_property": ["r²SCAN+SOC single point with band energies, 2 runs (12 atoms, 50 k-points): 16 s (bands at 53 k-points) and 25 s (bands at 123 k-points) on 16 vCPUs (Intel Xeon).", "r²SCAN+SOC single point with band energies, 2 runs (12 atoms, 50 k-points): 2.9 min (bands at 129 k-points) and 3.2 min (bands at 128 k-points) on 4 vCPUs (Intel Xeon).", "BoltzTraP2, band interpolation and Boltzmann transport, 3 runs (12 atoms, 9 bands): from 16 s (387 irreducible k-points) to 19 s (198 irreducible k-points) on 4 vCPUs (AMD EPYC), summing to 52 s.", "BoltzTraP2, band interpolation and search for valleys (12 atoms, 9 bands, 136 irreducible k-points): 2 s on 4 vCPUs (Intel Xeon).", "Together these used 39 vCPU-minutes."]}}